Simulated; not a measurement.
{"formula": "SrYAu2", "space_group": "P4/mmm", "property": "plasma frequency and Fermi velocity", "method": {"name": "r²SCAN", "program": "The DFT code and BoltzTraP2 26.3.1", "known_error": "In our tests on 28 metals, its plasma frequencies missed the measured ones by 13% in the median and were mostly too high, most of all in the magnets Fe and FeSn, at 1.7 and 2.6 times the measured."}, "notes": ["BoltzTraP2 interpolated the bands from 195 irreducible k-points. The sums over the Fermi surface are at 300 K, without spin–orbit coupling. The plasma frequency is Drude's, unscreened. All electrons are taken to have one mean free path λ, which isn't calculated. Correlations that make electrons heavier are left out."], "values": {"plasma_frequency_eV": 5.14, "rms_fermi_velocity_1e5_m_per_s": 5.82, "resistivity_times_mean_free_path_1e-16_ohm_m2": 11.4, "lowest_plasma_frequency_eV": 4.75, "highest_plasma_frequency_eV": 5.33, "resistivity_times_mean_free_path_along_best_axis_1e-16_ohm_m2": 10.9, "resistivity_times_mean_free_path_along_worst_axis_1e-16_ohm_m2": 12.7}, "structure": {"cell": {"a": 3.681, "c": 7.478}, "sites": [["Sr", "1a", 0, 0, 0], ["Y", "1b", 0, 0, 0.5], ["Au", "2h", 0.5, 0.5, 0.2899]], "relaxed_in": "r²SCAN", "starting_structure": "a calculated one from the Alexandria database"}, "ground_state": {"method": "r²SCAN", "program": "dft", "energy_above_hull_meV_per_atom": 47, "magnetic_order": "none"}, "notes_on_the_results": {"notes": ["The plasma frequency is 5.33 eV in the ab plane and 4.75 along c, with a root mean square of 5.14. On their own k-mesh, these sums have 0.76 states per eV and atom at the Fermi level.", "The resistivity times λ is 10.9 × 10⁻¹⁶ Ω m² in the ab plane and 12.7 along c, with a harmonic mean of 11.4."]}, "run_times": {"this_property": ["r²SCAN single point with band energies, 3 runs (4 atoms, 432 k-points): from 9 s (bands at 90 k-points) to 15 s (bands at 320 k-points) on 4 vCPUs (AMD EPYC), summing to 36 s.", "BoltzTraP2, band interpolation and Boltzmann transport, 2 runs (4 atoms, 5 bands): 10 s (195 irreducible k-points) and 11 s (90 irreducible k-points) on 4 vCPUs (AMD EPYC).", "Together these used 3.8 vCPU-minutes."]}}